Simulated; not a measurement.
{"formula": "FeVTe4", "space_group": "C2/m", "property": "relaxed structure and formation energy", "method": {"name": "r²SCAN+rVV10", "program": "dft", "known_error": "On layered crystals in our tests, it missed measured formation enthalpies by 0.08 eV per atom and volumes by 1.9% on average. Its competing phases and elements may have used any of our builds. Put on one zero, their energies agreed within 0.13 meV per atom in nine of ten, but about one magnetic run in fifty ended in another state."}, "notes": ["A learned potential took the relaxation's first steps, and DFT finished it. No distortion of lower symmetry was looked for, except any that an order of spins or orbitals brings, so the crystal may be unstable against one.", "The values with spin–orbit coupling rest on a further run, with no atom moved and the spins started along c. All the others leave it out.", "The hull is built from a list of measured and predicted phases of these elements, in the same method. Most of those were relaxed by a learned potential and then loosely by DFT, which in a few left the potential's cell as it was.", "In our tests the cohesive energies of 22 transition metals missed by 0.4 eV per atom on average, and a compound carries its elements' errors in proportion.", "The states at the Fermi level are averaged over about 0.1 eV.", "A label such as Te1 counts that element's sites, in the structure's order.", "The formation energy is relative to ferromagnetic bcc Fe, bcc V and trigonal Te.", "Our list of phases has no other structure of this formula, so none was compared.", "r²SCAN+rVV10 can give a metal moments that are too large, or that the real one lacks, and can choose the wrong order."], "caution": "Some of these results are doubtful; see the notes after them.", "structure": {"cell": {"a": 13.175, "b": 3.635, "c": 6.601, "beta": 100.3}, "sites": [["Fe", "2a", 0, 0, 0], ["V", "2d", 0, 0.5, 0.5], ["Te", "4i", 0.1249, 0, 0.3676], ["Te", "4i", 0.3793, 0, 0.1188]], "relaxed_in": "r²SCAN+rVV10", "before_relaxation": {"source": "a calculated one from the Alexandria database", "space_group": "C2/m", "cell": {"a": 13.902, "b": 3.598, "c": 6.436, "beta": 99.88}, "sites": [["Fe", "2a", 0, 0, 0], ["V", "2d", 0, 0.5, 0.5], ["Te", "4i", 0.1206, 0, 0.367], ["Te", "4i", 0.3833, 0, 0.1171]]}}, "values": {"formation_energy_eV_per_atom": -0.235, "energy_above_hull_meV_per_atom": 89, "cohesive_energy_eV_per_atom": 3.55, "band_gap_eV": 0.0, "states_at_fermi_level_per_eV_per_atom": 0.5, "unenhanced_sommerfeld_coefficient_mJ_per_K2_per_mol_of_atoms": 1.17, "density_g_per_cm3": 6.59, "volume_Å3_per_atom": 25.92, "magnetic_order": "antiferromagnetic", "kind_of_order_is_decided_in_this_method": false, "net_moment_μB_per_formula_unit": 0.0, "formation_energy_with_spin_orbit_eV_per_atom": -0.236, "band_gap_with_spin_orbit_eV": 0.0, "states_at_fermi_level_with_spin_orbit_per_eV_per_atom": 0.51, "dimensions_of_bonding": 2, "is_polar": false, "nearest_neighbours_Å": {"Fe–Te": 2.63, "V–Te": 2.7}, "neighbours": {"Fe": "6 Te (4 at 2.63 and 2 at 2.68 Å) [FeTe₆ octahedron]", "V": "6 Te (4 at 2.70 and 2 at 2.73 Å) [VTe₆ octahedron, angles 85 to 95°]", "Te1": "1 Fe at 2.68 Å and 2 V at 2.70 Å", "Te2": "2 Fe at 2.63 Å and 1 V at 2.73 Å"}, "shortest_distances_of_other_pairs_Å": {"Fe–Fe": 3.63, "V–V": 3.63, "Fe–V": 3.77}, "lowest_mixture_of_other_formulas": [{"formula": "FeTe2", "space_group": "Pnnm", "share_of_atoms": 0.5, "formation_energy_eV_per_atom": -0.103, "structure_is_from": "the Materials Project"}, {"formula": "VTe2", "space_group": "Pa-3", "share_of_atoms": 0.5, "formation_energy_eV_per_atom": -0.547, "structure_is_by_analogy": true}], "energy_above_that_mixture_meV_per_atom": 89}, "notes_on_the_results": {"notes": ["Through its 6 Te, Fe shares edges with 2 Fe and 4 V. Through its 6 Te, V shares edges with 4 Fe and 2 V.", "The strongest bonds, judged by their lengths, form layers, and the shortest contact between those is Te–Te at 3.89 Å.", "The magnetic order is undecided, since the lowest states are too close to rank with confidence."]}, "run_times": {"relaxation_and_ground_state": ["The learned potential PET-OMat, first guess at the structure, which DFT may not use (6 atoms): 9 s on 4 vCPUs (Intel Xeon).", "r²SCAN+rVV10 single point, 2 runs (6 atoms): 16 s (80 k-points, spin-polarised) and 16 s (288 k-points, light settings) on 4 vCPUs (Intel Xeon).", "r²SCAN+rVV10 single point, 14 runs (spin-polarised, light settings): from 11 s (12 atoms, 144 k-points) to 94 s (24 atoms, 72 k-points) on 16 vCPUs (Intel Xeon), summing to 7.3 min.", "r²SCAN+rVV10 relaxation, 9 runs (spin-polarised): from 19 s (6 atoms, 240 k-points, 5 steps) to 5.2 min (24 atoms, 75 k-points, 10 steps) on 16 vCPUs, summing to 17 min.", "r²SCAN+rVV10 single point with band energies (12 atoms, 294 k-points, bands at 188 k-points, spin-polarised): 79 s on 16 vCPUs (Intel Xeon).", "r²SCAN+rVV10 single point with density of states (12 atoms, 70 k-points, 560-point k-mesh for the density of states, spin-polarised): 45 s on 16 vCPUs (Intel Xeon).", "r²SCAN+rVV10+SOC single point with density of states (12 atoms, 70 k-points, 560-point k-mesh for the density of states): 2.5 min on 16 vCPUs (Intel Xeon).", "Together these used 7.8 vCPU-hours."]}}